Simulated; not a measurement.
{"formula": "Ta3N5", "space_group": "Cmcm", "property": "a dopant's or impurity's charge states, levels and formation energy", "of": {"defect": "P on Ta's site", "site": ["Ta", "8f", 0, 0.1334, 0.56]}, "series": ["Guests on Ta's site in Ta3N5 (Cmcm)", "P on Ta's site in different crystals"], "results": {"r²SCAN": {"method": {"name": "r²SCAN supercell at one k-point, searched from several starting structures in PBEsol, corrected for its size, and set against HSE06's band edges, with the energies of the states that are stable or nearly so from a larger supercell of 160 atoms", "program": "VASP 6.6.1 for the supercells and the alignment of the band edges, and our DFT code for the host's permittivities, gap in HSE06 and competing phases, with our own scripts for the search, the relaxations and the size correction", "known_error": "As it's run here, against 16 measured levels of s and p elements on a site (12 in Si or Ge), this method was 0.09 eV off on average, or 7% of the gap (34% at worst), where guessing mid-gap is 31% off. That passed our mark. It gave no value for 2 more. The tests of the method as it's run here weren't blind: the calculation, and our rules for which values count, were refined after results on those cases had been seen, though nothing was fitted to them. Formation energies were checked only for 8 interstitial 3d metals in Si, and were 0.43 eV (16%) from measured ones on average, and mostly too low.", "formation_energies": "They are VASP's, all raised by 0.18 eV, which is our DFT code's difference from it on single points at a charge of 0, each with its own elements. That is because VASP's PAW files here are lighter."}, "values": {"host_band_gap_in_HSE06_eV": 2.27, "stable_charges": null, "transition_levels": [{"charges": "+4/+3", "above_valence_band_eV": 0.88, "below_conduction_band_eV": 1.39}, {"charges": "+3/+2", "above_valence_band_eV": null, "below_conduction_band_eV": null}, {"charges": "+2/0", "above_valence_band_eV": null, "below_conduction_band_eV": null}], "formation_energy_with_fermi_level_at_valence_band_top_eV": {"+4": -1.25, "+3": -0.36, "+2": null, "0": 2.44, "-1": 5.01, "-2": 7.27}, "formation_energy_with_fermi_level_in_mid_gap_eV": null, "growth_for_these_energies": {"chemical_potentials_from_elements_at_0_K_eV": {"P": -0.31, "Ta": -1.74}, "in_equilibrium_with": ["solid TaP from the Materials Project", "solid Ta₃N₄ (structure from our own calculations)"]}, "unpaired_electrons": {"+4": 0, "+3": 1, "+2": 0, "0": 0}}, "bader_charges": {"method": "Bader's partition of r²SCAN's density in our DFT code, on VASP's structures and spins, in units of e. They are usually much smaller than formal charges.", "by_the_cell's_charge": {"+4": {"guest": 3.56, "atom_that_it_replaces": 2.69, "nearest_neighbours": [{"element": "N", "count": 4, "mean_charge": -1.63, "in_the_perfect_crystal": -1.64}]}, "+3": {"guest": 3.58, "atom_that_it_replaces": 2.69, "nearest_neighbours": [{"element": "N", "count": 4, "mean_charge": -1.67, "in_the_perfect_crystal": -1.61}]}, "0": {"guest": 3.39, "atom_that_it_replaces": 2.69, "nearest_neighbours": [{"element": "N", "count": 4, "mean_charge": -1.84, "in_the_perfect_crystal": -1.61}]}}}, "second_code": {"method": "Our DFT code repeated the stable states in r²SCAN as single points on VASP's structures and spins, with its own PAW files and its own energies of the elements. It then searched each for a lower electronic state, with the spin free and the atoms held. The structures, the band edges, any change in a larger supercell and any hydrogen-like estimate are taken from the first calculation, so those aren't checked.", "levels_above_valence_band": {"(+4/+3)": {"VASP_eV": 0.88, "dft_eV": 0.87, "difference_as_percent_of_the_gap": -0.7}}, "search_by_charge": {"+4": "It found no state more than 0.05 eV lower.", "+3": "It found no state more than 0.05 eV lower.", "0": "It found no state more than 0.05 eV lower."}}}, "HSE06": {"method": {"name": "HSE06 supercell at one k-point, with the atoms relaxed from where r²SCAN left them after a search in PBEsol, and corrected for its size, with r²SCAN's changes of energy in a larger supercell of 160 atoms", "program": "Our DFT code, after the semilocal runs in VASP 6.6.1, with our own scripts for the search, the relaxations and the size correction", "known_error": "As it's run here, against 18 measured levels of s and p elements on a site (13 in Si or Ge), this method was 0.08 eV off on average, or 9% of the gap (36% at worst), and mostly too high, where guessing mid-gap is 32% off. That passed our mark. The tests of the method as it's run here weren't blind: the calculation, and our rules for which values count, were refined after results on those cases had been seen, though nothing was fitted to them."}, "values": {"host_band_gap_eV": 2.27, "stable_charges": null, "transition_levels": [{"charges": "+4/+3", "above_valence_band_eV": 1.01, "below_conduction_band_eV": 1.26}, {"charges": "+3/0", "above_valence_band_eV": null, "below_conduction_band_eV": null}]}}, "DD-RSH-CAM": {"method": {"name": "DD-RSH-CAM supercell at one k-point, with the atoms relaxed from where r²SCAN left them after a search in PBEsol, and corrected for its size, with r²SCAN's changes of energy in a larger supercell of 160 atoms", "program": "Our DFT code, after the semilocal runs in VASP 6.6.1, with our own scripts for the search, the relaxations and the size correction", "known_error": "As it's run here, against 16 measured levels of s and p elements on a site (13 in Si or Ge), this method was 0.10 eV off on average, or 10% of the gap (42% at worst), and mostly too high, where guessing mid-gap is 31% off. That passed our mark. It gave no value for 2 more. The tests of the method as it's run here weren't blind: the calculation, and our rules for which values count, were refined after results on those cases had been seen, though nothing was fitted to them."}, "values": {"host_band_gap_eV": 2.31, "stable_charges": null, "transition_levels": [{"charges": "+4/+3", "above_valence_band_eV": 1.03, "below_conduction_band_eV": 1.28}, {"charges": "+3/0", "above_valence_band_eV": null, "below_conduction_band_eV": null}]}}}, "agreement": "This defect has no settled list of stable charges in r²SCAN, HSE06 or DD-RSH-CAM, so the functionals aren't compared on those, or on whether it has donor or acceptor levels. The one level that can be compared is (+4/+3): r²SCAN, HSE06 and DD-RSH-CAM put it 39%, 44% and 45% of the way up their gaps, and differ by 6% of the gap. Levels that aren't settled in r²SCAN, HSE06 and DD-RSH-CAM are left out of this comparison, and may differ more. These results aren't independent: the hybrids start from r²SCAN's structures and spins, or from each other's, and try no other charge, and r²SCAN takes HSE06's band edges.", "explaining_quantities": {"about": "These are for the first supercell, and the charges that came out stable, except those whose energy is only an estimate. Each functional relaxes from the last one's structure, and stops once it's predicted to gain under 8 meV more (16 in r²SCAN, after its first step), so distances may be a few hundredths of an Å off its own minimum, or still the last one's. One k-point can split bonds that should be equal, by as much as 6% for a soft centre in a narrow gap, and so a splitting of that size doesn't show a real distortion. A guest's move off its site may be false too. Orbitals are Kohn–Sham ones at the supercell's one k-point, which misses the band edges, and count from that functional's own valence-band top with no correction for the cell's charge, so they aren't transition levels. The nearest atoms needn't all be bonded.", "host_band_edges_on_r²SCAN's_structure_with_the_mean_potentials_aligned": {"r²SCAN": {"valence_band_top_eV": 0.0, "conduction_band_bottom_eV": 1.58}, "HSE06": {"valence_band_top_eV": -0.42, "conduction_band_bottom_eV": 1.85}}, "host_static_permittivity_in_r²SCAN_principal_values": [33.6, 38.1, 57.0], "r²SCAN": {"moments_and_shares": "within VASP's atomic spheres", "nearest_atoms_of_the_replaced_atom_Å": {"N": [1.95, 2.03, 2.04, 2.04, 2.23, 2.26]}, "by_charge": {"+4": {"is_settled": false, "nearest_atoms_Å": {"N": [1.61, 1.63, 1.65, 1.72, 2.53, 2.58]}, "guest_off_its_site_Å": 0.73, "largest_move_of_a_host_atom_Å": 1.66, "the_cell's_moment_μB": 0, "highest_filled_orbital": {"eV": -0.04, "percent_on_the_guest": 2}, "lowest_empty_orbital": {"eV": 1.97, "percent_on_the_guest": 0}}, "+3": {"is_settled": false, "nearest_atoms_Å": {"N": [1.61, 1.64, 1.64, 1.71, 2.54], "Ta": [2.74]}, "guest_off_its_site_Å": 0.61, "largest_move_of_a_host_atom_Å": 1.41, "the_cell's_moment_μB": 1, "moment_on_the_guest_μB": -0.01, "highest_filled_orbital": {"eV": 0.24, "percent_on_the_guest": 0}, "lowest_empty_orbital": {"eV": 1.43, "percent_on_the_guest": 1}}, "0": {"is_settled": false, "nearest_atoms_Å": {"N": [1.65, 1.66, 1.74, 1.75, 2.72], "Ta": [2.77]}, "guest_off_its_site_Å": 0.28, "largest_move_of_a_host_atom_Å": 0.4, "the_cell's_moment_μB": 0, "highest_filled_orbital": {"eV": -0.2, "percent_on_the_guest": 0}, "lowest_empty_orbital": {"eV": 2.06, "percent_on_the_guest": 0}}}}, "HSE06": {"moments_and_shares": "Hirshfeld's and Voronoi's, in our DFT code", "nearest_atoms_of_the_replaced_atom_Å": {"N": [1.95, 2.03, 2.04, 2.04, 2.23, 2.25]}, "by_charge": {"+4": {"is_settled": false, "nearest_atoms_Å": {"N": [1.61, 1.63, 1.65, 1.72, 2.52, 2.59]}, "guest_off_its_site_Å": 0.73, "largest_move_of_a_host_atom_Å": 1.69, "the_cell's_moment_μB": 0, "highest_filled_orbital": {"eV": 0.01, "percent_on_the_guest": 2}, "lowest_empty_orbital": {"eV": 2.71, "percent_on_the_guest": 0}}, "+3": {"is_settled": false, "nearest_atoms_Å": {"N": [1.61, 1.64, 1.64, 1.72, 2.54], "Ta": [2.75]}, "guest_off_its_site_Å": 0.62, "largest_move_of_a_host_atom_Å": 1.43, "the_cell's_moment_μB": 1, "moment_on_the_guest_μB": 0.03, "highest_filled_orbital": {"eV": 0.25, "percent_on_the_guest": 1}, "lowest_empty_orbital": {"eV": 2.32, "percent_on_the_guest": 2}}, "0": {"is_settled": false, "nearest_atoms_Å": {"N": [1.65, 1.66, 1.74, 1.75, 2.72], "Ta": [2.78]}, "guest_off_its_site_Å": 0.29, "largest_move_of_a_host_atom_Å": 0.41, "the_cell's_moment_μB": 0, "highest_filled_orbital": {"eV": -0.21, "percent_on_the_guest": 0}, "lowest_empty_orbital": {"eV": 2.79, "percent_on_the_guest": 0}}}}, "DD-RSH-CAM": {"moments_and_shares": "Hirshfeld's and Voronoi's, in our DFT code", "nearest_atoms_of_the_replaced_atom_Å": {"N": [1.95, 2.03, 2.04, 2.04, 2.23, 2.25]}, "by_charge": {"+4": {"is_settled": false, "nearest_atoms_Å": {"N": [1.61, 1.63, 1.65, 1.71, 2.52, 2.58]}, "guest_off_its_site_Å": 0.73, "largest_move_of_a_host_atom_Å": 1.7, "the_cell's_moment_μB": 0, "highest_filled_orbital": {"eV": 0.05, "percent_on_the_guest": 2}, "lowest_empty_orbital": {"eV": 2.75, "percent_on_the_guest": 0}}, "+3": {"is_settled": false, "nearest_atoms_Å": {"N": [1.61, 1.63, 1.63, 1.72, 2.54], "Ta": [2.75]}, "guest_off_its_site_Å": 0.63, "largest_move_of_a_host_atom_Å": 1.43, "the_cell's_moment_μB": 1, "moment_on_the_guest_μB": 0.03, "highest_filled_orbital": {"eV": 0.23, "percent_on_the_guest": 1}, "lowest_empty_orbital": {"eV": 2.45, "percent_on_the_guest": 2}}, "0": {"is_settled": false, "nearest_atoms_Å": {"N": [1.65, 1.66, 1.74, 1.75, 2.72], "Ta": [2.78]}, "guest_off_its_site_Å": 0.29, "largest_move_of_a_host_atom_Å": 0.41, "the_cell's_moment_μB": 0, "highest_filled_orbital": {"eV": -0.19, "percent_on_the_guest": 0}, "lowest_empty_orbital": {"eV": 2.83, "percent_on_the_guest": 0}}}}}, "structure": {"host": {"relaxed_in": "r²SCAN", "relaxed_by": "our DFT code", "cell": {"a": 3.872, "b": 10.262, "c": 10.298}, "sites": [["Ta", "4c", 0, 0.1966, 0.25], ["Ta", "8f", 0, 0.1334, 0.56], ["N", "4c", 0, 0.763, 0.25], ["N", "8f", 0, 0.047, 0.1187], ["N", "8f", 0, 0.3079, 0.0741]], "starting_structure": "a measured one from the Crystallography Open Database"}, "defect_in_r²SCAN": {"supercell_vectors_Å": [[0.0, -10.262, 0.0], [0.0, 0.0, 10.298], [-9.681, -5.131, 0.0]], "the_16_nearest_atoms_from_the_guest_by_charge_Å": {"+4, not settled": [["N", -0.21, -1.59, 0.05], ["N", 1.48, 0.59, -0.36], ["N", -0.47, 1.0, 1.23], ["N", -0.99, 0.41, -1.35], ["N", -0.75, -0.61, -2.34], ["N", -0.49, 1.69, -1.89], ["Ta", 1.62, 1.93, 1.41], ["Ta", -0.43, -2.55, -1.84], ["N", -0.44, -1.7, 2.74], ["Ta", -0.42, 0.13, 3.36], ["Ta", 1.5, 2.48, -1.82], ["Ta", -2.35, 2.02, 1.46], ["Ta", -0.37, -3.19, 1.39], ["Ta", 3.49, 0.09, -0.58], ["N", 1.5, 0.74, 3.13], ["N", 1.4, 3.38, 0.0]], "+3, not settled": [["N", -0.11, -1.47, 0.64], ["N", 1.38, 0.85, 0.21], ["N", -0.39, -0.38, -1.55], ["N", -1.15, 0.94, 0.85], ["N", -0.53, 1.65, 1.84], ["Ta", -0.44, -2.42, -1.23], ["N", -0.48, 2.33, -1.44], ["Ta", -0.46, 1.1, -3.07], ["Ta", 1.53, 2.18, 2.01], ["Ta", 1.44, 2.81, -1.24], ["Ta", 3.42, 0.37, 0.04], ["Ta", -0.41, -2.92, 2.03], ["N", 1.52, -2.97, -1.35], ["N", -0.47, -1.41, 3.38], ["N", 3.41, -1.5, 0.62], ["N", 1.48, 1.71, -3.15]], "0, not settled": [["N", 0.0, -1.5, 0.69], ["N", 0.0, -0.52, -1.58], ["N", -1.54, 0.78, 0.27], ["N", 1.55, 0.77, 0.27], ["N", 0.0, 2.26, -1.5], ["Ta", 0.01, -2.52, -1.16], ["N", 0.01, 1.52, 2.35], ["Ta", -0.01, 0.95, -3.09], ["Ta", -1.84, 2.03, 2.09], ["Ta", -1.87, 2.68, -1.13], ["Ta", 1.87, 2.68, -1.14], ["Ta", 1.86, 2.04, 2.09], ["Ta", 0.01, -3.02, 2.05], ["N", 0.01, -1.55, 3.43], ["Ta", 3.77, 0.25, 0.13], ["Ta", -3.78, 0.25, 0.13]]}}}, "notes": {"on all the methods": ["Charges from +4 to −2 were calculated, in a supercell of 80 atoms whose images lie 10.3 Å apart. There, at one mean-value k-point, away from Γ, VASP relaxed 166 defect structures with PBEsol, and then, with r²SCAN, the best at each charge that the defect held. A relaxation stops, often at its first step in the second functional, once it is predicted to gain under 4 meV more in the first or 8 meV in the second (16 after its first step), and that gain is counted. One that runs out of steps may have up to 50 meV left. The size correction (after Kumagai and Oba) uses a static permittivity of 34 to 57 by axis. Of the structures in PBEsol, 72 began from random distortions on the reported site, at charges of +4, +3, +2, 0, −1 and −2, and 22 of these came to no usable end. Where PBEsol left other forms near the best there, the lowest few were relaxed in r²SCAN too. Last, six in PBEsol began from the best structure of a nearby charge. That stage found no clearly lower state that is counted. Since the first supercell's size can decide between close structures, one more of them, at a charge of +4, was relaxed in r²SCAN in a larger one too. No clearly lower state came of that. Each of two sites of Ta had its own search through the charges. The numbers here are for the site Ta2, on which the defect costs least in r²SCAN, to within 0.1 eV, in mid-gap.", "The levels on the other site are only for information, and are from r²SCAN's energies in the first supercell, counted from HSE06's valence-band top. On Ta1 it costs 0.86 eV more in mid-gap, and has (+4/+3) at 0.85 eV; (+3/0) at 1.07 eV; (0/−1) at 1.75 eV; (−1/−2) at 2.13 eV.", "An electron that might trap itself beside it wasn't sought.", "This P has no valence electron left to give once the defect's charge is 0, so at +4 the further holes are on the host's atoms.", "Only the nearest neighbours are listed, so longer bonds may be left out.", "An element's sites are numbered in the order in which the structure lists them.", "Every value leaves out spin–orbit coupling, which in r²SCAN hardly changes the host's gap.", "The host was relaxed with its symmetry kept. On a coarser k-mesh that both codes took, VASP's gap with the supercell's PAW files differs from our DFT code's in HSE06 by −0.074 eV (−3.2%), and in DD-RSH-CAM by −0.147 eV (−6.4%). The conduction-band bottom is set by our DFT code's gap, so depths below it from VASP's cells would change by as much against VASP's own.", "DD-RSH-CAM's share of exact exchange comes from the electronic permittivity in r²SCAN, and wasn't made self-consistent. Fitted to the screening in the random-phase approximation on r²SCAN's bands, its inverse range is 1.43 Å⁻¹.", "The search can still miss a lower structure. In 91 settled defects of a random sample, twelve further random starting structures at each charge that they held lowered the least energy at some Fermi level by over 0.1 eV in 11, in r²SCAN's first supercell. The median of those falls was 0.4 eV (17% of the gap), and the largest 1.9 eV. Counting unstable charges too, 27 of 424 states fell by over 0.1 eV. This record's values include no such further random structures.", "To scale any error here, 0.1 eV is 4.4% of this crystal's gap in HSE06. The tests and other runs of ours that the methods' notes cite mostly used earlier builds of the programs."], "on r²SCAN": ["Aligned by the mean electrostatic potential, HSE06's valence-band top lies 0.42 eV below r²SCAN's, and its conduction-band bottom 0.26 eV above r²SCAN's, whose gap is 1.58 eV with the supercell's settings. Unless it is said below, a deep level stays put while those edges move, so its depth changes by that edge's shift.", "With r²SCAN, VASP also relaxed the states that are stable or nearly so in a larger supercell, of 160 atoms whose images lie 12.9 Å apart, and corrected them likewise. That changed their energies by +0.11 eV at +4, +0.08 eV at +3, +0.03 eV at +2, 0.00 eV at +1, −0.02 eV at 0, +0.03 eV at −1 and +0.05 eV at −2. The results include those changes, while the structures and the relaxation that follows a capture are the first cell's. Any other charge takes the change of the nearest one that was repeated. Counting from the valence-band top, the first cell alone gave (+4/+3) at 0.91 eV; (+3/0) at 0.97 eV. Not all of that is settled.", "No negative state was found to be stable in the gap (though the crossing (0/−2) lies only 0.14 eV inside the conduction band).", "At a charge of 0, it has 4 N at 1.65 to 1.75 Å, where Ta had 6 N at 1.95 to 2.26 Å (of which 2 N are now 2.72 to 2.80 Å away), and lies 0.3 Å off the site. At a charge of +3, with one unpaired electron and 73% of the atoms' spin on two N, it has 4 N at 1.61 to 1.71 Å, where Ta had 6 N at 1.95 to 2.26 Å (of which 2 N are now 2.54 to 2.78 Å away), and lies 0.6 Å off the site, and one N atom has moved 1.4 Å towards the defect's site, and two N have formed a bond of 1.37 Å. At a charge of +4, it has 4 N at 1.61 to 1.72 Å, where Ta had 6 N at 1.95 to 2.26 Å (of which 2 N are now 2.53 to 2.58 Å away), and lies 0.7 Å off the site, and one N atom has moved 1.7 Å towards the defect's site, and two N have formed a bond of 1.44 Å.", "At a charge of −2 it or the atoms near it can rearrange, but the best such structure that was found misses being stable by 0.29 eV where it comes nearest: it has 3 N at 1.71 to 1.76 Å, where Ta had 6 N at 1.95 to 2.26 Å (of which 3 N are now 2.53 to 2.63 Å away), and lies 0.4 Å off the site.", "By these energies the crystal can't form from N₂ at 1000 K and 1 bar (−1.03 eV for N), so the growth that needs the least of that gas is taken, whether or not it is the best.", "The following capture's numbers are only for information, and aren't settled, since the energy of one of its two charges isn't. At a charge of +2 the defect can capture a hole from the valence-band top, which frees 1.22 eV. The atoms then move, by 2.8 amu^½ Å in mass-weighted distance, and give 0.88 eV to phonons, so the emission peaks at 0.35 eV. Of that relaxation, 0.19 eV is the correction for the cell's size, mostly for the ions' polarisation beyond it. The motion and its forces are only those within the cell. By the forces that set off that motion, the phonons' mean energy is 64 meV, and so the Huang–Rhys factor is 14. That makes the band 0.56 eV wide at half its height in the cold, and 0.61 eV at 300 K. The two states' parabolas cross 0.03 eV up, which is the classical barrier to capture without light. Any error in HSE06's gap passes into these energies. This capture is at the level (+3/+2), 1.22 eV above the valence-band top and 1.05 eV below the conduction-band bottom. That isn't among the levels above, since the state at a charge of +2 misses being stable by 0.29 eV where it comes nearest. In that state, it has 4 N at 1.62 to 1.67 Å, where Ta had 6 N at 1.95 to 2.26 Å (of which 2 N are now 2.52 to 2.82 Å away), and lies 0.5 Å off the site, and one N atom has moved 1.4 Å off its site, and two N have formed a bond of 1.49 Å.", "The closed shell at a charge of +2 came out unstable beside a stable open one, from whose structure it may not have been started. So a lower form or spin of it may have been missed, and its energy and levels aren't settled. That charge may be the lowest in mid-gap, so the energy there isn't settled.", "These numbers aren't settled, and are only for information. The charges that came out stable are +4, +3 and 0. With the Fermi level at the valence-band top, the formation energy came out at 0.86 eV at a charge of +2. Counted from the valence-band top, the runs put the level (+3/0) at 0.93 eV. In mid-gap the formation energy came out at 2.44 eV.", "With the Fermi level at the valence-band top, the formation energy is 2.36 eV at a charge of +1. By these runs that charge is never stable.", "With the Fermi level less than 0.31 eV above the valence-band top its energy is below zero, so it would form until it had pushed the Fermi level back.", "The chemical potentials rest on energies at 0 K in r²SCAN, by our DFT code, of the elements, the host and any competing phases, each relaxed within its symmetry and searched for lower magnetic states in small cells. Those phases were picked from lists of known and predicted crystals by earlier calculations and learned potentials' estimates, so one may have been missed. Unmeasured cells that seem to be only the host with a little of the guest weren't counted.", "The potentials depend on a compound of which our lists have no measured structure. If it isn't really so stable, the defect would usually cost less."], "on HSE06": ["Our DFT code then relaxed the perfect cell and eight of the defect's structures in HSE06, on the same lattice. The perfect cell's atoms moved by up to 0.01 Å, which gained 0.03 eV, and the defect's structures were given the same moves beforehand. The valence-band top and the gap of 2.27 eV are HSE06's by our DFT code for the crystal's own cell, whose atoms were relaxed likewise, but on a k-mesh and with its symmetry kept. That hardly changed the gap.", "The study in r²SCAN has these doubts. The closed shell at a charge of +2 came out unstable beside a stable open one, from whose structure it may not have been started. So a lower form or spin of it may have been missed, and its energy and levels aren't settled. That charge may be the lowest in mid-gap, so the energy there isn't settled. The hybrid started only from its structures, so a level beside a charge of +2 isn't settled here either.", "At each structure's end our DFT code searched for a lower electronic state, with the net spin free. The atoms were held in that search, so it can miss a state that is lower only once they have moved. For the states that count it found none more than 0.03 eV lower.", "With r²SCAN, VASP also relaxed the states that are stable or nearly so in a larger supercell, of 160 atoms whose images lie 12.9 Å apart, and corrected them likewise. That changed their energies by +0.11 eV at +4, +0.08 eV at +3, +0.03 eV at +2, 0.00 eV at +1, −0.02 eV at 0, +0.03 eV at −1 and +0.05 eV at −2. HSE06 wasn't run in that cell, and its energies at those charges are given the same changes. Any other charge takes the change of the nearest one that was repeated.", "As the Fermi level rises through the gap, the defect's charge seems to go from +4 to +3, then 0. (+4/+3) lies 1.01 eV above the valence-band top and 1.26 eV below the conduction-band bottom. (+3/0) isn't settled, and came out 1.06 eV above the valence-band top and 1.21 eV below the conduction-band bottom. It takes more than one electron at once (negative U), and there the charge +2 lies 0.22 eV higher and +1 lies 0.86 eV higher. No negative state was found to be stable in the gap (though the crossing (0/−2) lies only 0.18 eV inside the conduction band).", "Counting from the valence-band top, the study from r²SCAN's energies, in the same gap, has (+4/+3) at 0.88 eV; (+3/0) at 0.93 eV. Not all of that study's levels are settled.", "At a charge of 0, it has 4 N at 1.65 to 1.75 Å, where Ta had 6 N at 1.95 to 2.25 Å (of which 2 N are now 2.72 to 2.81 Å away), and lies 0.3 Å off the site. At a charge of +3, with one unpaired electron and 71% of the atoms' spin on two N, it has 4 N at 1.61 to 1.72 Å, where Ta had 6 N at 1.95 to 2.25 Å (of which 2 N are now 2.54 to 2.81 Å away), and lies 0.6 Å off the site, and one N atom has moved 1.4 Å off its site, and two N have formed a bond of 1.35 Å. At a charge of +4, it has 4 N at 1.61 to 1.72 Å, where Ta had 6 N at 1.95 to 2.25 Å (of which 2 N are now 2.52 to 2.59 Å away), and lies 0.7 Å off the site, and one N atom has moved 1.7 Å towards the defect's site, and two N have formed a bond of 1.44 Å.", "At a charge of −2 it can rearrange, but the best such structure that was found misses being stable by 0.35 eV where it comes nearest: it has 3 N at 1.72 to 1.76 Å, where Ta had 6 N at 1.95 to 2.25 Å (of which 3 N are now 2.60 to 2.69 Å away), and lies 0.4 Å off the site.", "The defect's own relaxation in HSE06 gained 0.02 eV at +4, 0.03 eV at +3, 0.01 eV at +2, 0.04 eV at +1, 0.01 eV at 0, 0.04 eV at −1 and 0.04 eV at −2.", "At a charge of +4 the defect can capture an electron from the conduction-band bottom, which frees 1.26 eV. Its luminescence isn't settled, since with the atoms held the charge of +3 didn't stay on the defect, so these numbers are only for information. The atoms then rearrange, by 9.0 amu^½ Å in mass-weighted distance, and give 1.42 eV to phonons, which is more than that, so it gives off no light. Of that relaxation, 0.15 eV is the correction for the cell's size, mostly for the ions' polarisation beyond it. The motion and its forces are only those within the cell. An atom moves by 1.5 Å or more, even to the nearest copy of the final structure. By the forces that set off that motion, the phonons' mean energy is 11 meV, and so the Huang–Rhys factor is 129. The two states' parabolas cross 0.00 eV up, which is the classical barrier to capture without light. Any error in HSE06's gap passes into these energies.", "The search can miss holes that are trapped on separate anions, and the hybrid was given a further start for them only where its notes say so, on one choice of atoms. So a state with several holes may lie lower than any here, by some tenths of an eV or more, which would move or add levels on the valence band's side."], "on DD-RSH-CAM": ["Our DFT code then relaxed the perfect cell and eight of the defect's structures in DD-RSH-CAM, on the same lattice. The perfect cell's atoms moved by up to 0.01 Å, which gained 0.04 eV, and the defect's structures were given the same moves beforehand. The valence-band top and the gap of 2.31 eV are DD-RSH-CAM's by our DFT code for the crystal's own cell, whose atoms were relaxed likewise, but on a k-mesh and with its symmetry kept. That widened the gap by 0.01 eV. DD-RSH-CAM's share of exact exchange falls from 100% at short range to 11% at long range, which is the inverse of the crystal's electronic permittivity, and is half way between at 0.3 Å. Where a band edge is made of d levels whose shell isn't full, DD-RSH-CAM's gap can be far too wide: by 1 to 3 eV in the monoxides from MnO to NiO (Liu et al., 2020, J. Phys.: Condens. Matter 32, 015502). In our tests it is 0.7 eV too wide in TiO₂, whose shell is empty, and in LiCoO₂, whose cobalt has no moment, it is 6.5 eV where HSE06 gives 4.2.", "The study in r²SCAN has these doubts. The closed shell at a charge of +2 came out unstable beside a stable open one, from whose structure it may not have been started. So a lower form or spin of it may have been missed, and its energy and levels aren't settled. That charge may be the lowest in mid-gap, so the energy there isn't settled. The hybrid started only from its structures, so a level beside a charge of +2 isn't settled here either.", "At each structure's end our DFT code searched for a lower electronic state, with the net spin free. The atoms were held in that search, so it can miss a state that is lower only once they have moved. For the states that count it found none more than 0.03 eV lower.", "With r²SCAN, VASP also relaxed the states that are stable or nearly so in a larger supercell, of 160 atoms whose images lie 12.9 Å apart, and corrected them likewise. That changed their energies by +0.11 eV at +4, +0.08 eV at +3, +0.03 eV at +2, 0.00 eV at +1, −0.02 eV at 0, +0.03 eV at −1 and +0.05 eV at −2. DD-RSH-CAM wasn't run in that cell, and its energies at those charges are given the same changes. Any other charge takes the change of the nearest one that was repeated.", "As the Fermi level rises through the gap, the defect's charge seems to go from +4 to +3, then 0. (+4/+3) lies 1.03 eV above the valence-band top and 1.28 eV below the conduction-band bottom. (+3/0) isn't settled, and came out 1.17 eV above the valence-band top and 1.14 eV below the conduction-band bottom. It takes more than one electron at once (negative U), and there the charge +2 lies 0.25 eV higher and +1 lies 0.83 eV higher. No negative state was found to be stable in the gap (though the crossing (0/−2) lies only 0.14 eV inside the conduction band).", "Counting from the valence-band top, the study from r²SCAN's energies, in HSE06's gap of 2.3 eV, has (+4/+3) at 0.88 eV; (+3/0) at 0.93 eV. That puts (+4/+3) 1.39 eV and (+3/0) 1.34 eV below HSE06's conduction-band bottom. Not all of that study's levels are settled.", "At a charge of 0, it has 4 N at 1.65 to 1.75 Å, where Ta had 6 N at 1.94 to 2.25 Å (of which 2 N are now 2.72 to 2.81 Å away), and lies 0.3 Å off the site. At a charge of +3, with one unpaired electron and 73% of the atoms' spin on two N, it has 4 N at 1.61 to 1.72 Å, where Ta had 6 N at 1.94 to 2.25 Å (of which 2 N are now 2.54 to 2.81 Å away), and lies 0.6 Å off the site, and one N atom has moved 1.4 Å towards the defect's site, and two N have formed a bond of 1.35 Å. At a charge of +4, it has 4 N at 1.61 to 1.71 Å, where Ta had 6 N at 1.94 to 2.25 Å (of which 2 N are now 2.52 to 2.58 Å away), and lies 0.7 Å off the site, and one N atom has moved 1.7 Å towards the defect's site, and two N have formed a bond of 1.44 Å.", "At a charge of −2 it can rearrange, but the best such structure that was found misses being stable by 0.27 eV where it comes nearest: it has 3 N at 1.71 to 1.76 Å, where Ta had 6 N at 1.94 to 2.25 Å (of which 3 N are now 2.60 to 2.69 Å away), and lies 0.5 Å off the site.", "The defect's own relaxation in DD-RSH-CAM gained 0.03 eV at +4, 0.04 eV at +3, 0.02 eV at +2, 0.05 eV at +1, 0.02 eV at 0, 0.04 eV at −1 and 0.04 eV at −2.", "At a charge of +4 the defect can capture an electron from the conduction-band bottom, which frees 1.28 eV. Its luminescence isn't settled, since with the atoms held the charge of +3 didn't stay on the defect, so these numbers are only for information. The atoms then rearrange, by 9.0 amu^½ Å in mass-weighted distance, and give 1.37 eV to phonons, which is more than that, so it gives off no light. Of that relaxation, 0.15 eV is the correction for the cell's size, mostly for the ions' polarisation beyond it. The motion and its forces are only those within the cell. An atom moves by 1.5 Å or more, even to the nearest copy of the final structure. By the forces that set off that motion, the phonons' mean energy is 12 meV, and so the Huang–Rhys factor is 116. The two states' parabolas cross 0.00 eV up, which is the classical barrier to capture without light. Any error in DD-RSH-CAM's gap passes into these energies.", "The search can miss holes that are trapped on separate anions, and the hybrid was given a further start for them only where its notes say so, on one choice of atoms. So a state with several holes may lie lower than any here, by some tenths of an eV or more, which would move or add levels on the valence band's side."]}, "run_times": ["HSE06 single point, with a search for lower states, in our DFT code, 2 runs (80 atoms): 618 to 2,143 s each on 8 vCPUs (AMD EPYC, Intel Xeon).", "HSE06 relaxation, with a search for lower states, in our DFT code, 9 runs (80 atoms): 414 to 4,831 s each on 8 vCPUs (AMD EPYC, Intel Xeon).", "HSE06 band edges of the host in our DFT code (16 atoms): 33 s on 16 vCPUs (AMD EPYC).", "HSE06 relaxation of the host's own cell in our DFT code (16 atoms): 104 s on 8 vCPUs (AMD EPYC).", "HSE06 band edges of the host in our DFT code (16 atoms): 78 s on 8 vCPUs (AMD EPYC).", "DD-RSH-CAM single point, with a search for lower states, in our DFT code, 2 runs (80 atoms): 937 to 1,261 s each on 8 vCPUs (AMD EPYC).", "DD-RSH-CAM relaxation, with a search for lower states, in our DFT code, 9 runs (80 atoms): 778 to 6,906 s each on 8 vCPUs (AMD EPYC, Intel Xeon).", "DD-RSH-CAM band edges of the host in our DFT code (16 atoms): 43 s on 16 vCPUs (AMD EPYC).", "DD-RSH-CAM relaxation of the host's own cell in our DFT code (16 atoms): 138 s on 8 vCPUs (AMD EPYC).", "DD-RSH-CAM band edges of the host in our DFT code (16 atoms): 245 s on 8 vCPUs (Intel Xeon).", "HSE06 single point of a reference in our DFT code, 2 runs (1 to 4 atoms): 34 to 54 s each on 8 vCPUs (AMD EPYC, Intel Xeon).", "r²SCAN single point, with a search for lower states, in our DFT code, 4 runs (80 atoms): 58 to 126 s each on 8 vCPUs (AMD EPYC, Intel Xeon).", "r²SCAN single point of a reference in our DFT code, 2 runs (1 to 4 atoms): 4 to 5 s each on 8 vCPUs (AMD EPYC)."]}